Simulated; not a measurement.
{"formula": "TaCrGe", "space_group": "Pnma", "property": "plasma frequency and Fermi velocity", "method": {"name": "r²SCAN", "program": "The DFT code and BoltzTraP2 26.3.1", "known_error": "In our tests on 28 metals, its plasma frequencies missed the measured ones by 13% in the median and were mostly too high, most of all in the magnets Fe and FeSn, at 1.7 and 2.6 times the measured."}, "notes": ["BoltzTraP2 interpolated the bands from 501 irreducible k-points. The sums over the Fermi surface are at 300 K, without spin–orbit coupling. The plasma frequency is Drude's, unscreened. All electrons are taken to have one mean free path λ, which isn't calculated. Correlations that make electrons heavier are left out.", "These are the figures of the magnetic order that is given, and can change much with that order.", "The remaining notes are on the crystal's structure and ground state.", "r²SCAN can give a metal moments that are too large, or that the real one lacks, and can choose the wrong order.", "r²SCAN's large moments on Cr made several metals' volumes over 5% too large in our tests."], "structure": {"cell": {"a": 6.344, "b": 3.753, "c": 7.67}, "sites": [["Ta", "4c", 0.0353, 0.25, 0.1735], ["Cr", "4c", 0.1382, 0.25, 0.5553], ["Ge", "4c", 0.2568, 0.25, 0.864]], "relaxed_in": "r²SCAN", "starting_structure": "a calculated one from the Alexandria database"}, "values": {"plasma_frequency_eV": 1.56, "rms_fermi_velocity_1e5_m_per_s": 2.73, "resistivity_times_mean_free_path_1e-16_ohm_m2": 56.5, "lowest_plasma_frequency_eV": 1.42, "highest_plasma_frequency_eV": 1.69, "resistivity_times_mean_free_path_along_best_axis_1e-16_ohm_m2": 49.2, "resistivity_times_mean_free_path_along_worst_axis_1e-16_ohm_m2": 64.6}, "ground_state": {"method": "r²SCAN", "program": "dft", "energy_above_hull_meV_per_atom": 0, "magnetic_order": "antiferromagnetic"}, "notes_on_the_results": {"notes": ["The plasma frequency is 1.69 eV along a, 1.56 along c and 1.42 along b, with a root mean square of 1.56. On their own k-mesh, these sums have 0.19 states per eV and atom at the Fermi level.", "The resistivity times λ is 49.2 × 10⁻¹⁶ Ω m² along a, 57.9 along c and 64.6 along b, with a harmonic mean of 56.5."]}, "run_times": {"this_property": ["r²SCAN single point with band energies, 5 runs (12 atoms, 480 k-points, spin-polarised): from 51 s (bands at 84 k-points) to 3.3 min (bands at 320 k-points) on 16 vCPUs (Intel Xeon), summing to 9.4 min.", "BoltzTraP2, band interpolation and Boltzmann transport, 3 runs (12 atoms): from 5 s (8 bands, 84 irreducible k-points) to 5 s (10 bands, 501 irreducible k-points) on 4 vCPUs (AMD EPYC), summing to 15 s.", "Together these used 2.5 vCPU-hours."]}}